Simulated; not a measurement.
{"formula": "AgAs2O6", "space_group": "C2/c", "property": "Bader charges", "method": {"name": "r²SCAN, with Bader's analysis of the density", "program": "our DFT code", "known_error": "In our tests on over 100 crystals, our DFT code's and VASP's mean charges of an element differed by 0.01 e in the median, and by about 0.3 e at most, in perchlorates, where our DFT code's match a calculation with all the electrons."}, "notes": ["Sites are numbered by element in the order of the structure's list, and are given only where an element's atoms differ by 0.05 e or more.", "A Bader charge is not an oxidation state: in a salt it's usually smaller, and in an alloy it also counts how the atoms share the space.", "Our own script averages the atoms' charges, and gives any maximum of the density on a bond between two like atoms of a non-metal or metalloid to those atoms.", "The remaining notes are on the crystal's structure and ground state.", "r²SCAN can choose the wrong magnetic order, or give one to a crystal that really has none."], "caution": "The crystal's structure or ground state is in some doubt; see the notes after the results.", "structure": {"cell": {"a": 11.279, "b": 9.095, "c": 5.293, "beta": 109.81}, "sites": [["Ag", "4e", 0, 0.1248, 0.25], ["As", "8f", 0.2298, 0.4015, 0.241], ["O", "8f", 0.113, 0.0833, 0.6537], ["O", "8f", 0.1625, 0.497, 0.4467], ["O", "8f", 0.1704, 0.2352, 0.1939]], "relaxed_in": "r²SCAN", "starting_structure": "a calculated one from the Alexandria database"}, "values": {"mean_charges_e": {"Ag": 1.16, "As": 2.83, "O": -1.14}, "charges_of_unlike_sites_e": {"O1": -1.07, "O2": -1.19, "O3": -1.15}, "mean_basin_volumes_Å3": {"Ag": 16.1, "As": 7.6, "O": 15.4}}, "ground_state": {"method": "r²SCAN", "program": "our DFT code", "energy_above_hull_meV_per_atom": 84, "magnetic_order": "antiferromagnetic"}, "notes_on_the_results": {"notes": ["The basins leave out 3% of the cell, where the density is under 0.001 electrons per bohr³.", "The remaining notes are on the crystal's structure and ground state.", "Started from a learned potential's guess instead, DFT relaxes the crystal into another form, with space group C2/c and 14.12 Å³ per atom, which is 9 meV per atom lower.", "The crystal lies 84 meV per atom above another structure of this formula, one from our own calculations in space group C2/c too but with its atoms arranged differently.", "Without a U, the gap in r²SCAN of a compound with moments on an open d shell can be several times too narrow."]}, "run_times": {"this_property": ["Our DFT code, r²SCAN single point with Bader charges (36 atoms, 192 k-points, spin-polarised): 86 s on 16 vCPUs (AMD EPYC)."]}}